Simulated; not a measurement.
{"film": "amorphous InGaZnO₄ (cooled at 3 K/ps)", "defect": "one added H", "series": "Added H atoms in amorphous InGaZnO₄ (cooled at 3 K/ps), from site to site", "method": "Plane-wave PAW DFT in our DFT code, at the one k-point (¼, ¼, ¼) and at the film's own fixed lattice. r²SCAN found the structures, with the middle of a smooth cutoff at 330 eV in the searches and then at 540 eV. HSE06, DD-PBE0 and HISS are single points at those structures, at 510 eV. DD-PBE0 has 1/ε∞ = 0.275 of exact exchange, by the film's calculated ε∞, and HISS is a double range-separated hybrid. An even number of electrons was relaxed without spin, and then tested for a lower magnetic state in r²SCAN, but in the hybrids only at saddles with a narrow gap. \"HSE06, relaxed\" is no single point, but has each structure converged again in HSE06. At each charge DFT relaxed starting structures about the site, and for a full shell that stayed there a learned potential proposed more. The lowest form at the site was taken, which needn't be the lowest in the cell. Where hops were searched, it then settled, step by step, into any lower minimum that it reaches with its electrons kept, either over less than 0.2 eV or, if that minimum is no hop away, by a way no higher than its lowest hop. Values are for the settled form unless they say otherwise. H was searched throughout one sphere, of radius 3.5 Å about an O, so its forms lie at different places. At +1 it's a hydroxyl. At −1 it was searched as H⁻ on metal, and separately as a hydroxyl beside two electrons that metals trap within 4.2 Å of the H, and a level takes the lower of those in each method unless it says otherwise. That second search mostly began by drawing two metals together as the O between them made way. It had no learned potential, hops or settling, so how fast its form arises is unknown, and charge 0 wasn't started from it. A hop moves an O or H by over 1.5 Å to another site, or changes what an H is bonded to. It keeps any trapped electrons at every minimum and saddle on its way, and in r²SCAN has a barrier back of at least 0.15 eV. Its barrier is r²SCAN's highest saddle over the start, with no zero-point energy or correction for images. Where it has several, those within 0.1 eV of that one were tested too, and some lower ones, as where its prefactor is large. Its rate adds the waiting time over any of them that lengthens the wait by a quarter or more in some method. An untested one may still be the slowest. A rate is along that one way, and counts no time in any minimum but the start. A hop's end may fall further. A single hop may be undone, so these aren't the activation energies of diffusion. Climbing-image nudged elastic bands (NEBs) ran towards the likeliest neighbouring minima. A saddle was sought at each hump, and any that converged was relaxed down both sides, until saddles, or NEBs with no hump, joined the two ends, or a few rounds had run. The lowest hops found are given, with each sort of end in turn. Rates are from harmonic transition-state theory with quantum modes and no thermal expansion, times Skodje and Truhlar's tunnelling factor for a parabolic barrier. A prefactor is one saddle's rate divided by exp(−barrier/kT), so it includes the zero-point energy, which the barrier leaves out. Every method's rate has r²SCAN's prefactor, in which any other mode within 15 cm⁻¹ of zero counts as 15. The modes are the whole cell's, at the lower cutoff. Structures and charges are r²SCAN's. In, Ga and Zn count as bonded to O within 2.65, 2.35 and 2.5 Å, and to H within 2.45, 2.2 and 2.25. A bond to O is broken or made if it passes that by 0.15 Å on both sides. Coordinates are in Å from the O, the vacant site, the H or the middle of two H.", "film's_making": "The film is modelled by 8 cubic, periodic and stoichiometric cells of 168 atoms, with no surface and no hydrogen of their own. A learned potential cooled each from a melt, at 3 K/ps from 1,900 to 700 K, at no pressure. r²SCAN relaxed the cells to zero pressure, though a cube keeps a shear stress of about 1 GPa, and aged them: it put a vacancy (neutral, and +2) or a proton at each O, or a hydride beside each metal atom, relaxed, undid that and relaxed again, and kept any form that was over 0.04 eV lower with no O–O or metal–metal bond. A wider search can still find lower ones. A sputtered or ALD film isn't made so, and its structure may differ.", "known_errors": "At 34 sites r²SCAN's search was repeated with twice the effort and another seed. Of their 50 lowest barriers, 37 stayed within 0.05 eV. The rest moved by a median of 24%, and three several-fold, mostly as the defect began in another form. At the full cutoff and with opposite finite differences, 12 hops' r²SCAN prefactors moved by 0.08 of a decade (root mean square; 20%), but the harmonic approximation itself wasn't tested. Converged again in cells eight times as large, in r²SCAN at the lower cutoff, 61 barriers moved by 0.10 eV (root mean square; 12% of their mean), and most where the defect rearranges the film widely. Nine more had saddles whose filled level lay over r²SCAN's conduction edge or within 0.3 eV of it, and at least four of those ionised. Even with their electrons kept at the defect, the nine fell by 25% on average (17% in HSE06 at those structures), and two by over 75%. At the same structures, 31 r²SCAN barriers differed in VASP by 0.05 eV (root mean square; 6%). Against the RPA at the same structures, 36 barriers of defects with H were on average 12% lower in r²SCAN, and 7 to 8% in HSE06 and DD-PBE0, while HISS's scattered by 12%. For 24 of bare vacancies, the root mean square difference was 5% in HSE06 and DD-PBE0, 10% in r²SCAN and 14% in HISS. ", "lab_check": "We found no measurement of single hops in a film, or of H⁻'s, so only H⁺'s long-range diffusion was tested. For H⁺ in crystalline In₂O₃, HSE06's diffusivity at 450 °C was 6 times the measured one, within our bar of 30 times, but its activation energy was 44% (0.21 eV) too high, which misses our bar of 25%. In amorphous InGaZnO₄, HSE06's diffusivity (a geometric mean of eight cells) was off from four measured ones by a factor of 12 (from the logarithms' root mean square), within the bar of 30, being about 12 times too low at 100 °C and 19 times too high at 400. Its activation energy was 54% (0.44 eV) over the slope through those four, which misses the bar of 25%, and the other methods' were 46 to 68% over. The search was widened after the first comparison, in which HSE06 had a factor of 14 and 61%. The four are from one study, by way of a later paper's figure, of films rich in H whose ratio we took to be 1:1:1, and don't lie on one line: deuterium's slope up to 200 °C is 0.89 eV, and H's from 300 °C is 1.29. In crystalline ZnO, where we set no bar as measured slopes disagree, HSE06's diffusivity at 300 °C was about 85 times two measured ones, which traps may lower. Models of films' anneals and transistors' drift that were built on like calculations have missed their tests against measurements.", "cell": {"atoms": "In24 Ga24 Zn24 O96", "side_Å": 12.85, "film's_density_g/cm³": 5.88}, "site": "cell 3, site 85, an O that was chosen at random, apart from its cell's others", "charges": [{"charge": "+1", "start": {"hydrogen_is": "a hydroxyl", "hydrogen": [{"nearest_O_Å": 0.98, "next_O_Å": 1.93, "between_those_O_Å": 2.9, "nearest_O's_metals": "In at 2.11 Å (6 O), In at 2.14 Å (6 O)", "Bader_charge_e": 0.6}]}, "search": "36 relaxations at neighbouring places, 49 NEBs and 46 saddles", "hops": [{"hop": "the proton moves to another O", "saddles_on_the_way": 2, "H_moves_Å": [2.68], "film's_change": {"furthest_move": "Zn by 1.38 Å", "move_over_0.5_Å": "3 Zn and 1 O", "bonds_broken": "5 Zn–O", "bonds_made": "3 Zn–O"}, "saddle": {"its_unstable_mode_moves_most": "H", "hydrogen": [{"nearest_O_Å": 1.206, "next_O_Å": 1.28, "between_those_O_Å": 2.41, "nearest_O's_metals": "Zn at 2.05 Å (4 O), In at 2.17 Å (6 O), In at 2.19 Å (6 O)", "Bader_charge_e": 0.59}], "atoms_within_3.5_Å_of_the_moving_H_xyz": "H 0.00 0.00 0.00; O -0.92 0.21 0.76; O 1.20 -0.34 -0.25; In 0.69 -0.71 1.89; Zn -1.82 -1.62 0.59; O -0.07 -2.50 0.86; In 2.04 1.65 -0.45; Zn 1.53 -2.27 -0.73; In -1.54 2.30 0.65; O 0.21 2.75 -0.85; O 1.86 1.22 1.93; O -1.44 0.55 -2.91; O -2.93 -1.32 -1.00; Ga -2.91 0.32 -1.81", "imaginary_wavenumber_cm⁻¹": 1081}, "end": {"hydrogen_is": "a hydroxyl", "hydrogen": [{"nearest_O_Å": 0.971, "next_O_Å": 2.45, "between_those_O_Å": 2.91, "nearest_O's_metals": "Zn at 2.09 Å (5 O), In at 2.29 Å (6 O), In at 2.33 Å (7 O)", "Bader_charge_e": 0.56}]}, "end_over_the_start_eV": {"r²SCAN": 0.23, "HSE06": 0.25, "DD-PBE0": 0.26, "HISS": 0.31, "HSE06, relaxed": 0.25}, "barrier_eV": {"r²SCAN": 0.72, "HSE06": 0.75, "DD-PBE0": 0.77, "HISS": 0.88, "HSE06, relaxed": 0.74}, "barrier's_range_across_methods": {"eV": 0.16, "percent_of_their_mean": 21}, "zero-point_change_eV": -0.14, "rates": {"100 °C": {"prefactor_THz": 4800.0, "log10_of_the_rate_per_second": {"r²SCAN": 5.9, "HSE06": 5.5, "DD-PBE0": 5.2, "HISS": 3.7, "HSE06, relaxed": 5.7}, "range_in_decades": 2.2, "H's_rate_over_D's": 4.3}, "250 °C": {"prefactor_THz": 1300.0, "log10_of_the_rate_per_second": {"r²SCAN": 8.1, "HSE06": 7.9, "DD-PBE0": 7.7, "HISS": 6.6, "HSE06, relaxed": 8.0}, "range_in_decades": 1.5, "H's_rate_over_D's": 2.9}, "400 °C": {"prefactor_THz": 700.0, "log10_of_the_rate_per_second": {"r²SCAN": 9.4, "HSE06": 9.2, "DD-PBE0": 9.1, "HISS": 8.2, "HSE06, relaxed": 9.3}, "range_in_decades": 1.2, "H's_rate_over_D's": 2.3}}}, {"hop": "the proton moves to another O", "saddles_on_the_way": 3, "at_the_highest": "a rearrangement on the way", "H_moves_Å": [2.67], "film's_change": {"furthest_move": "Zn by 1.35 Å", "move_over_0.5_Å": "3 Zn and 1 O", "bonds_broken": "1 In–O and 5 Zn–O", "bonds_made": "1 Ga–O and 3 Zn–O"}, "saddle": {"its_unstable_mode_moves_most": "Zn", "hydrogen": [{"nearest_O_Å": 0.985, "next_O_Å": 1.95, "between_those_O_Å": 2.85, "nearest_O's_metals": "Zn at 1.91 Å (4 O), Ga at 1.94 Å (5 O), Zn at 2.16 Å (5 O)", "Bader_charge_e": 0.62}], "moving_O's_metals": "In at 2.04 Å (6 O), In at 2.11 Å (6 O), Zn at 2.41 Å (4 O)", "atoms_within_3.5_Å_of_the_moving_O_xyz": "O 0.00 0.00 0.00; H -1.41 -0.82 1.07; In 1.82 -0.76 0.56; In -0.21 2.06 -0.41; Zn -0.35 -2.14 -1.06; O -2.37 -0.90 1.30; O 1.34 -2.71 -0.41; O -1.65 1.78 -1.89; O -1.66 -1.34 -2.22; O -2.17 2.12 0.80; O 1.20 -1.54 2.52; O 0.70 2.77 1.46; O 2.90 -0.63 -1.26; Ga -1.54 0.32 -2.96; O 3.07 1.17 0.76; O -1.74 -2.97 -0.03; Zn -3.00 -1.63 -0.63", "imaginary_wavenumber_cm⁻¹": 70}, "end": {"hydrogen_is": "a hydroxyl", "hydrogen": [{"nearest_O_Å": 0.968, "next_O_Å": 2.14, "between_those_O_Å": 2.58, "nearest_O's_metals": "Zn at 1.95 Å (4 O), Ga at 1.96 Å (5 O), Ga at 2.13 Å (5 O)", "Bader_charge_e": 0.59}]}, "end_over_the_start_eV": {"r²SCAN": 0.52, "HSE06": 0.49, "DD-PBE0": 0.49, "HISS": 0.45, "HSE06, relaxed": 0.49}, "barrier_eV": {"r²SCAN": 1.09, "HSE06": 1.08, "DD-PBE0": 1.07, "HISS": 1.01, "HSE06, relaxed": 1.07}, "barrier's_range_across_methods": {"eV": 0.08, "percent_of_their_mean": 7}, "zero-point_change_eV": 0.05, "rates": {"100 °C": {"prefactor_THz": 0.63, "log10_of_the_rate_per_second": {"r²SCAN": -2.9, "HSE06": -2.8, "DD-PBE0": -2.7, "HISS": -1.8, "HSE06, relaxed": -2.7}, "range_in_decades": 1.0, "H's_rate_over_D's": 1.0}, "250 °C": {"prefactor_THz": 0.8, "log10_of_the_rate_per_second": {"r²SCAN": 1.4, "HSE06": 1.5, "DD-PBE0": 1.6, "HISS": 2.2, "HSE06, relaxed": 1.6}, "range_in_decades": 0.7, "H's_rate_over_D's": 1.0}, "400 °C": {"prefactor_THz": 0.88, "log10_of_the_rate_per_second": {"r²SCAN": 3.8, "HSE06": 3.9, "DD-PBE0": 3.9, "HISS": 4.4, "HSE06, relaxed": 3.9}, "range_in_decades": 0.6, "H's_rate_over_D's": 1.0}}}, {"hop": "the proton moves to another O", "saddles_on_the_way": 2, "H_moves_Å": [3.6], "film's_change": {"furthest_move": "Zn by 1.42 Å", "move_over_0.5_Å": "3 Zn, 3 O and 1 In", "bonds_broken": "1 In–O, 2 Ga–O and 5 Zn–O", "bonds_made": "1 In–O, 1 Ga–O and 5 Zn–O"}, "saddle": {"its_unstable_mode_moves_most": "H", "hydrogen": [{"nearest_O_Å": 1.2, "next_O_Å": 1.25, "between_those_O_Å": 2.35, "nearest_O's_metals": "Zn at 1.99 Å (4 O), In at 2.16 Å (6 O), In at 2.22 Å (6 O)", "Bader_charge_e": 0.59}], "atoms_within_3.5_Å_of_the_moving_H_xyz": "H 0.00 0.00 0.00; O 0.09 0.36 -1.14; O 0.45 -0.73 0.91; In 2.07 -0.38 -0.49; Zn -0.47 -1.50 -1.59; Ga -0.25 -0.48 2.58; O 1.02 2.68 0.17; In -0.16 2.46 -1.57; O -1.29 1.08 2.50; Zn -2.62 1.17 1.03; O 1.34 -2.31 -1.47; O -2.04 2.41 -0.29; O -1.92 -2.44 -0.63; O 1.45 0.92 2.71; In 0.09 2.53 2.00; O -1.57 -1.88 2.50", "imaginary_wavenumber_cm⁻¹": 1055}, "end": {"hydrogen_is": "a hydroxyl", "hydrogen": [{"nearest_O_Å": 0.972, "next_O_Å": 2.19, "between_those_O_Å": 3.08, "nearest_O's_metals": "Ga at 1.89 Å (5 O), In at 2.42 Å (6 O)", "Bader_charge_e": 0.59}]}, "end_over_the_start_eV": {"r²SCAN": 0.28, "HSE06": 0.24, "DD-PBE0": 0.23, "HISS": 0.15, "HSE06, relaxed": 0.23}, "barrier_eV": {"r²SCAN": 1.12, "HSE06": 1.12, "DD-PBE0": 1.13, "HISS": 1.16, "HSE06, relaxed": 1.12}, "barrier's_range_across_methods": {"eV": 0.04, "percent_of_their_mean": 4}, "zero-point_change_eV": -0.13, "rates": {"100 °C": {"prefactor_THz": 3900.0, "log10_of_the_rate_per_second": {"r²SCAN": 0.4, "HSE06": 0.4, "DD-PBE0": 0.3, "HISS": 0.0, "HSE06, relaxed": 0.5}, "range_in_decades": 0.6, "H's_rate_over_D's": 5.2}, "250 °C": {"prefactor_THz": 1000.0, "log10_of_the_rate_per_second": {"r²SCAN": 4.2, "HSE06": 4.2, "DD-PBE0": 4.1, "HISS": 3.9, "HSE06, relaxed": 4.3}, "range_in_decades": 0.4, "H's_rate_over_D's": 3.1}, "400 °C": {"prefactor_THz": 520.0, "log10_of_the_rate_per_second": {"r²SCAN": 6.3, "HSE06": 6.3, "DD-PBE0": 6.2, "HISS": 6.1, "HSE06, relaxed": 6.4}, "range_in_decades": 0.3, "H's_rate_over_D's": 2.4}}}]}, {"charge": "−1", "start": {"hydrogen_is": "H on metal", "hydrogen": [{"nearest_O_Å": 2.47, "its_metals": "Zn at 1.65 Å (3 O), In at 1.95 Å (5 O)", "Bader_charge_e": -0.45}]}, "search": "22 relaxations at neighbouring places, 11 NEBs and 18 saddles", "ionising": "It can give electrons to the conduction band, as it becomes a hydroxyl. In r²SCAN the lowest such way found has its top 1.02 eV over the start. That is only an upper bound, and has no rate, since the band lies well over its true edge at this k-point.", "hops": [{"hop": "H moves among the metals", "saddles_on_the_way": 1, "H_moves_Å": [3.55], "film's_change": {"furthest_move": "O by 0.72 Å", "move_over_0.5_Å": "3 O", "bonds_made": "1 Zn–O"}, "saddle": {"its_unstable_mode_moves_most": "H", "hydrogen": [{"nearest_O_Å": 2.375, "its_metals": "Zn at 1.78 Å (4 O), Zn at 1.89 Å (4 O)", "Bader_charge_e": -0.43}], "atoms_within_3.5_Å_of_the_moving_H_xyz": "H 0.00 0.00 0.00; Zn 1.61 -0.73 -0.17; Zn -0.65 -1.58 -0.82; O 0.39 -2.19 0.83; Zn -0.35 1.20 2.02; O 1.01 -0.79 -2.13; O -2.19 1.14 -0.46; O -1.58 -0.28 2.12; O 2.59 0.90 0.27; O 0.24 2.75 1.02; O -2.42 -1.73 0.01; O 0.67 2.36 -1.70; Zn -1.01 2.77 -0.65; Ga -2.92 -0.05 0.76; Ga 0.81 0.90 -2.78; Ga -0.66 -1.93 2.52", "imaginary_wavenumber_cm⁻¹": 155}, "end": {"hydrogen_is": "H on metal", "hydrogen": [{"nearest_O_Å": 2.458, "its_metals": "Zn at 1.72 Å (4 O), Zn at 1.73 Å (4 O)", "Bader_charge_e": -0.46}]}, "end_over_the_start_eV": {"r²SCAN": 0.25, "HSE06": 0.29, "DD-PBE0": 0.29, "HISS": 0.3, "HSE06, relaxed": 0.29}, "barrier_eV": {"r²SCAN": 0.71, "HSE06": 0.76, "DD-PBE0": 0.76, "HISS": 0.83, "HSE06, relaxed": 0.76}, "barrier's_range_across_methods": {"eV": 0.11, "percent_of_their_mean": 15}, "zero-point_change_eV": -0.05, "rates": {"100 °C": {"prefactor_THz": 18.0, "log10_of_the_rate_per_second": {"r²SCAN": 3.6, "HSE06": 3.1, "DD-PBE0": 3.0, "HISS": 2.1, "HSE06, relaxed": 3.0}, "range_in_decades": 1.5, "H's_rate_over_D's": 1.3}, "250 °C": {"prefactor_THz": 14.0, "log10_of_the_rate_per_second": {"r²SCAN": 6.3, "HSE06": 5.9, "DD-PBE0": 5.8, "HISS": 5.2, "HSE06, relaxed": 5.9}, "range_in_decades": 1.1, "H's_rate_over_D's": 1.2}, "400 °C": {"prefactor_THz": 13.0, "log10_of_the_rate_per_second": {"r²SCAN": 7.8, "HSE06": 7.4, "DD-PBE0": 7.4, "HISS": 6.9, "HSE06, relaxed": 7.4}, "range_in_decades": 0.9, "H's_rate_over_D's": 1.2}}}, {"hop": "H moves among the metals", "saddles_on_the_way": 1, "H_moves_Å": [3.46], "film's_change": {"furthest_move": "O by 0.75 Å", "move_over_0.5_Å": "2 O, 1 In and 1 Zn", "bonds_broken": "1 Zn–O", "bonds_made": "1 In–O"}, "saddle": {"its_unstable_mode_moves_most": "H", "hydrogen": [{"nearest_O_Å": 2.176, "its_metals": "In at 1.88 Å (5 O), Zn at 2.00 Å (4 O)", "Bader_charge_e": -0.4}], "atoms_within_3.5_Å_of_the_moving_H_xyz": "H 0.00 0.00 0.00; In -0.95 1.52 0.56; Zn 0.32 0.35 -1.94; O -2.00 -0.80 0.31; O 0.79 1.92 -0.74; Zn 0.72 -1.05 2.09; O 0.64 -2.37 0.57; O 2.33 -0.11 1.15; Ga -1.16 -2.45 0.24; Ga 2.33 1.55 0.31; O -1.29 -0.66 -2.53; O 2.27 -0.19 -1.86; Zn 2.60 -1.44 -0.42; O -0.52 1.59 2.59; O -2.68 1.74 -0.54; In -3.11 -0.22 -1.41; O -0.94 -1.20 3.08", "imaginary_wavenumber_cm⁻¹": 255}, "end": {"hydrogen_is": "H on metal", "hydrogen": [{"nearest_O_Å": 2.393, "its_metals": "Zn at 1.67 Å (4 O), Zn at 1.93 Å (4 O)", "Bader_charge_e": -0.47}]}, "end_over_the_start_eV": {"r²SCAN": 0.0, "HSE06": -0.03, "DD-PBE0": -0.05, "HISS": -0.08, "HSE06, relaxed": -0.03}, "barrier_eV": {"r²SCAN": 0.73, "HSE06": 0.65, "DD-PBE0": 0.64, "HISS": 0.66, "HSE06, relaxed": 0.65}, "barrier's_range_across_methods": {"eV": 0.09, "percent_of_their_mean": 14}, "zero-point_change_eV": -0.02, "rates": {"100 °C": {"prefactor_THz": 20.0, "log10_of_the_rate_per_second": {"r²SCAN": 3.4, "HSE06": 4.5, "DD-PBE0": 4.6, "HISS": 4.4, "HSE06, relaxed": 4.5}, "range_in_decades": 1.2, "H's_rate_over_D's": 1.4}, "250 °C": {"prefactor_THz": 18.0, "log10_of_the_rate_per_second": {"r²SCAN": 6.2, "HSE06": 7.0, "DD-PBE0": 7.1, "HISS": 6.9, "HSE06, relaxed": 7.0}, "range_in_decades": 0.9, "H's_rate_over_D's": 1.3}, "400 °C": {"prefactor_THz": 17.0, "log10_of_the_rate_per_second": {"r²SCAN": 7.7, "HSE06": 8.4, "DD-PBE0": 8.4, "HISS": 8.3, "HSE06, relaxed": 8.4}, "range_in_decades": 0.7, "H's_rate_over_D's": 1.3}}}]}], "note_on_the_runs": "A run of rough relaxations has up to four, with the time of all and the steps of the longest.", "run_times": ["rough r²SCAN relaxations of a search, in our DFT code, 16 runs (169 atoms): 174 to 478 s each on 8 vCPUs (AMD EPYC).", "rough r²SCAN bands, with their saddles and descents, in our DFT code, 60 runs (169 atoms): 133 to 2,103 s each on 8 vCPUs (AMD EPYC, Intel Xeon).", "r²SCAN saddle search and single point, in our DFT code, 6 runs (169 atoms): 267 to 758 s each on 8 vCPUs (AMD EPYC).", "single points in HSE06, DD-PBE0, HISS, with the search for lower states, in our DFT code, 10 runs (169 atoms): 37 to 96 s each on one H200.", "HSE06 saddle search and single point, in our DFT code, 5 runs (169 atoms): 28 to 34 s each on one H200.", "r²SCAN relaxation and single point, in our DFT code, 5 runs (169 atoms): 237 to 387 s each on 8 vCPUs (AMD EPYC).", "HSE06 relaxation and single point, in our DFT code, 5 runs (169 atoms): 21 to 28 s each on one H200.", "the whole cell's rough r²SCAN force constants, by finite differences, in our DFT code, 7 runs (169 atoms): 174 to 208 s each on one H200.", "the whole cell's rough r²SCAN force constants, by finite differences, in our DFT code (169 atoms): 240 s on one H100.", "single points in r²SCAN, HSE06, DD-PBE0, HISS, with the search for lower states, in our DFT code, 2 runs (169 atoms): 40 to 62 s each on one H100."]}